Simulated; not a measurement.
{"formula": "Zn2GeTe4", "space_group": "I-42m", "property": "shifts of the vibrations at Γ with pressure", "method": {"name": "harmonic modes at Γ, from force constants by displacements in r²SCAN+rVV10, in cells with 2% less and more volume, with the shape and atoms relaxed", "program": "The DFT code, with our own scripts for the modes and their slopes", "known_error": "In our tests on 14 insulators without moments, half of 62 measured slopes, all under 10 cm⁻¹ per GPa, were met within 0.4, and nine in ten within 1.1."}, "notes": ["A Grüneisen parameter is −d ln ν/d ln V, and a slope is that times the frequency over the bulk modulus, both at zero pressure and 0 K.", "In our tests, two codes' Grüneisen parameters differed by up to 0.15 for lines above 170 cm⁻¹, and mostly by up to 0.4 for those from 90 to 150, and none under 90 was compared. For a line near 90 cm⁻¹ that pressure softens fast, they were −5.9 and −4.4.", "Polar modes are taken at their transverse frequencies.", "The values leave out spin–orbit coupling.", "The remaining notes are on the crystal's structure and ground state.", "Without spin–orbit coupling, a narrow gap in r²SCAN+rVV10 of a compound of Sb, Te, Hg or Tl can be too wide as well as too narrow.", "With spin–orbit coupling a gap in r²SCAN+rVV10 is usually too narrow, so it needn't be nearer the real one than the gap without."], "values": {"highest_mode_slope_cm-1_per_GPa": 3.5, "highest_mode_gruneisen_parameter": 0.53, "least_gruneisen_parameter_of_modes_from_50_cm-1": -0.1, "modes": [{"frequency_cm-1": 58, "symmetry": "E", "allowed_in": "Raman and infrared", "gruneisen_parameter": 0.5, "slope_cm-1_per_GPa": 0.8, "kinetic_energy_and_motion": "Te 73%, Zn 23%"}, {"frequency_cm-1": 74, "symmetry": "B1", "allowed_in": "Raman", "gruneisen_parameter": 0.7, "slope_cm-1_per_GPa": 1.4, "kinetic_energy_and_motion": "Zn 54%, Te 46%"}, {"frequency_cm-1": 74, "symmetry": "E", "allowed_in": "Raman and infrared", "gruneisen_parameter": -0.1, "slope_cm-1_per_GPa": -0.2, "kinetic_energy_and_motion": "Te 63%, Zn 25%"}, {"frequency_cm-1": 101, "symmetry": "B2", "allowed_in": "Raman and infrared", "gruneisen_parameter": 0.2, "slope_cm-1_per_GPa": 0.5, "kinetic_energy_and_motion": "Te 82%, Ge 18%"}, {"frequency_cm-1": 105, "symmetry": "A1", "allowed_in": "Raman", "gruneisen_parameter": 1.3, "slope_cm-1_per_GPa": 4.1, "kinetic_energy_and_motion": "Te 100%"}, {"frequency_cm-1": 130, "symmetry": "A2", "allowed_in": "neither Raman nor infrared", "gruneisen_parameter": 1.1, "slope_cm-1_per_GPa": 4.3, "kinetic_energy_and_motion": "Te 100%"}, {"frequency_cm-1": 142, "symmetry": "A1", "allowed_in": "Raman", "gruneisen_parameter": 0.7, "slope_cm-1_per_GPa": 2.8, "kinetic_energy_and_motion": "Te 100%"}, {"frequency_cm-1": 169, "symmetry": "E", "allowed_in": "Raman and infrared", "gruneisen_parameter": 1.3, "slope_cm-1_per_GPa": 6.6, "kinetic_energy_and_motion": "Zn 73%, Te 27%; stretches Zn–Te"}, {"frequency_cm-1": 179, "symmetry": "E", "allowed_in": "Raman and infrared", "gruneisen_parameter": 1.36, "slope_cm-1_per_GPa": 7.1, "kinetic_energy_and_motion": "Zn 60%, Te 40%; stretches Zn–Te"}, {"frequency_cm-1": 181, "symmetry": "B2", "allowed_in": "Raman and infrared", "gruneisen_parameter": 1.24, "slope_cm-1_per_GPa": 6.5, "kinetic_energy_and_motion": "Zn 76%, Te 23%; stretches Zn–Te"}, {"frequency_cm-1": 188, "symmetry": "B1", "allowed_in": "Raman", "gruneisen_parameter": 1.65, "slope_cm-1_per_GPa": 9.0, "kinetic_energy_and_motion": "Te 54%, Zn 46%; stretches Zn–Te"}, {"frequency_cm-1": 206, "symmetry": "B2", "allowed_in": "Raman and infrared", "gruneisen_parameter": 0.36, "slope_cm-1_per_GPa": 2.2, "kinetic_energy_and_motion": "Ge 72%, Te 23%; stretches Ge–Te"}, {"frequency_cm-1": 226, "symmetry": "E", "allowed_in": "Raman and infrared", "gruneisen_parameter": 0.53, "slope_cm-1_per_GPa": 3.5, "kinetic_energy_and_motion": "Ge 74%, Te 25%; stretches Ge–Te"}], "bulk_modulus_GPa": 34, "percent_change_of_axes_for_1_percent_of_volume": {"a": 0.41, "c": 0.19}}, "structure": {"cell": {"a": 6.056, "c": 11.534}, "sites": [["Zn", "4d", 0, 0.5, 0.25], ["Ge", "2a", 0, 0, 0], ["Te", "8i", 0.2398, 0.2398, 0.3828]], "relaxed_in": "r²SCAN+rVV10", "starting_structure": "a calculated one, made by putting other elements into a structure from the Materials Project or the Crystallography Open Database and relaxing it with the learned potential PET-OMat"}, "ground_state": {"method": "r²SCAN+rVV10", "program": "dft", "energy_above_hull_meV_per_atom": 17, "magnetic_order": "none"}, "notes_on_the_results": {"notes": ["A separate calculation of its harmonic spectrum, by frozen waves, found no imaginary mode at its own wavevectors."]}, "run_times": {"this_property": ["r²SCAN+rVV10 relaxation in a fixed cell, 5 runs (7 atoms, 200 k-points): from 7 s (1 step) to 14 s (4 steps) on 16 vCPUs (AMD EPYC), summing to 49 s.", "r²SCAN+rVV10 finite-difference Γ-point phonons with their ground state, 4 runs (7 atoms): from 73 s (5×5×5 k-mesh) to 2.8 min (432 k-points) on 16 vCPUs (Intel Xeon), summing to 8.7 min.", "Together these used 2.5 vCPU-hours."]}}